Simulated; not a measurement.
{"formula": "Ba2LaInS5", "space_group": "Cmc2_1", "property": "electronic permittivity and Born charges", "method": {"name": "HSE06 perturbation theory, with the ions held, on the structure from r²SCAN+rVV10", "program": "dft", "known_error": "In our tests of HSE06 on 19 crystals without moments, the electronic permittivity was typically 2% from the measured one, and at worst 35% too low."}, "notes": ["The indices and the reflectance, at normal incidence, hold well below the gap and above the vibrations, and the polarisability is by Clausius and Mossotti's relation. A single permittivity is a mean over directions, and the single index and the reflectance follow from the mean electronic permittivity. The principal indices are listed lowest first, and the birefringence is their spread.", "Tensors have x along a and y in the plane of a and b, and a Born tensor is that of the atom at its site's listed position, with a row for each direction of the field. An element's sites are numbered in the structure's order.", "The structure's stability wasn't tested in HSE06.", "The remaining notes are on the crystal's structure and ground state.", "The gap in r²SCAN+rVV10 is typically 20 to 30% too narrow, by our tests."], "caution": "Some of these results are doubtful; see the notes after them.", "structure": {"cell": {"a": 4.232, "b": 18.173, "c": 12.894}, "sites": [["Ba", "4a", 0, 0.1118, 0], ["Ba", "4a", 0, 0.1312, 0.3706], ["La", "4a", 0, 0.2122, 0.6669], ["In", "4a", 0, 0.4569, 0.2416], ["S", "4a", 0, 0.0461, 0.6359], ["S", "4a", 0, 0.2882, 0.0197], ["S", "4a", 0, 0.3214, 0.3154], ["S", "4a", 0, 0.365, 0.6831], ["S", "4a", 0, 0.493, 0.9148]], "relaxed_in": "r²SCAN+rVV10", "starting_structure": "a calculated one from the Alexandria database"}, "values": {"electronic_permittivity": 5.23, "refractive_index": 2.29, "principal_refractive_indices": [2.256, 2.282, 2.326], "birefringence": 0.07, "reflectance_below_the_gap": 0.153, "electronic_polarisability_Å3_per_formula_unit": 34.6, "electronic_permittivity_tensor": [[5.41, 0, 0], [0, 5.21, 0], [0, 0, 5.09]], "born_charges_e": [{"site": "Ba1", "mean": 2.65, "tensor": [[2.51, 0, 0], [0, 2.59, 0.19], [0, 0.22, 2.86]]}, {"site": "Ba2", "mean": 2.7, "tensor": [[2.78, 0, 0], [0, 2.63, -0.15], [0, 0.15, 2.71]]}, {"site": "La", "mean": 3.78, "tensor": [[4.45, 0, 0], [0, 3.87, -0.31], [0, -0.25, 3.04]]}, {"site": "In", "mean": 2.96, "tensor": [[3.14, 0, 0], [0, 3.29, -0.09], [0, 0.04, 2.45]]}, {"site": "S1", "mean": -2.2, "tensor": [[-2.76, 0, 0], [0, -2.26, -0.11], [0, 0.02, -1.58]]}, {"site": "S2", "mean": -2.64, "tensor": [[-3.29, 0, 0], [0, -1.92, 0.08], [0, 0.06, -2.7]]}, {"site": "S3", "mean": -2.49, "tensor": [[-2.64, 0, 0], [0, -2.56, -0.14], [0, -0.14, -2.28]]}, {"site": "S4", "mean": -2.63, "tensor": [[-2.18, 0, 0], [0, -3.3, -0.1], [0, -0.2, -2.41]]}, {"site": "S5", "mean": -2.15, "tensor": [[-2.01, 0, 0], [0, -2.34, -0.04], [0, 0.01, -2.08]]}]}, "ground_state": {"method": "r²SCAN+rVV10", "program": "dft", "energy_above_hull_meV_per_atom": 24, "magnetic_order": "none"}, "notes_on_the_results": {"notes": ["Those differ slightly, which adds to the error of any difference between the runs, and can by itself fail a check.", "The field's k-mesh was a little too coarse. So HSE06's response is corrected by two thirds of the change that r²SCAN shows from that mesh to a converged one, since HSE06's electronic permittivity changed by about that share in our tests. Uncorrected, the mean electronic permittivity is 5.12."]}, "run_times": {"this_property": ["HSE06 single point (18 atoms, 10 k-points): 23 s on 16 vCPUs (AMD EPYC).", "HSE06 DFPT permittivity and Born charges with their ground state (18 atoms, 10 k-points): 13 min on 32 vCPUs (AMD EPYC).", "r²SCAN DFPT permittivity and Born charges with their ground state (18 atoms, 10 k-points): 61 s on 16 vCPUs (AMD EPYC).", "r²SCAN DFPT permittivity and Born charges with their ground state (18 atoms, 40 k-points, further k-points of its own for the field's response): 45 s on 16 vCPUs (AMD EPYC).", "Together these used 7.5 vCPU-hours."]}}